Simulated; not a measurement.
{"formula": "Ca3Au2Ge", "space_group": "Cmmm", "property": "orbital make-up of the electronic states", "method": {"name": "r²SCAN, with Löwdin's projections of the states", "program": "our DFT code", "known_error": "In our tests on 61 crystals, our DFT code and VASP agreed within 0.05 eV on a centre and 1 point on a share nine times in ten, but another choice of orbitals often changes a share by 10 to 60% of itself, and typically moves a centre by 0.1 eV, or by 0.3 for an early metal's d and 0.7 for a metal's p."}, "notes": ["Our DFT code projects the states on free atoms' orbitals, made orthogonal by Löwdin's method, and our own script averages over energy, so counts and shares are approximate.", "A shell's centre is the mean energy of the middle 80% of its filled states, over all its element's atoms, and its marks are the means around their 10% and 90% points. Its count includes its share of the bonds, so a formally empty shell has one too.", "Energies are from the Fermi level, and states are counted down to −12 eV, or −17 for Ge 4s and Ge 4p. A shell may have gaps between its marks, so its centre is a mean and needn't be a level. Weight in a distant band can pull a mark far out, and the centre too.", "Densities of states are of both spins, and are converged to about 5%, except beside narrow peaks and in dips. Those at the Fermi level are averaged over about 0.1 eV, so beside a steep edge they take in its tail.", "The rest of the states lies in shells that aren't named, such as most elements' outer s, or in no orbital, as between the atoms. Most metals' empty p shells aren't projected on, so their neighbours' counts and shares take in part of that weight.", "The empty d shell of Ca is projected on for the shares, and not for the counts.", "The d shell of Ca is wide enough to take in part of the neighbours' states, so its weight at the Fermi level can be too high.", "These states are calculated without spin–orbit coupling, which would split Au 5d."], "values": {"filled_shells": {"Au 5d": {"electrons_per_atom": 9.8, "centre_eV": -4.57, "lower_mark_eV": -5.0, "upper_mark_eV": -4.0}, "Ge 4s": {"electrons_per_atom": 1.8, "centre_eV": -7.96, "lower_mark_eV": -8.8, "upper_mark_eV": -4.7}, "Ge 4p": {"electrons_per_atom": 3.8, "centre_eV": -1.61, "lower_mark_eV": -3.9, "upper_mark_eV": -0.4}}, "states_at_the_fermi_level_per_eV_per_atom": 0.41, "mean_states_per_eV_per_atom_in_ranges_from_the_fermi_level": {"−1.5 to 0 eV": 0.42, "−0.3 to 0 eV": 0.44, "0 to 0.3 eV": 0.47, "0 to 1.5 eV": 0.41}, "shares_at_the_fermi_level_percent": {"Ca 3d": 41, "Ge 4p": 21, "Au 5d": 3, "Ge 4s": 1, "the rest": 34}, "states_at_the_fermi_level_per_eV_per_atom_of_its_element": {"Ca 3d": 0.34, "Au 5d": 0.041, "Ge 4s": 0.021, "Ge 4p": 0.51}}, "structure": {"cell": {"a": 5.013, "b": 15.043, "c": 7.488}, "sites": [["Ca", "4k", 0, 0, 0.2525], ["Ca", "8n", 0, 0.3326, 0.2513], ["Au", "2b", 0.5, 0, 0], ["Au", "2c", 0.5, 0, 0.5], ["Au", "4i", 0, 0.1648, 0], ["Ge", "4j", 0, 0.1661, 0.5]], "relaxed_in": "r²SCAN", "starting_structure": "a calculated one from the Alexandria database"}, "ground_state": {"method": "r²SCAN", "program": "our DFT code", "energy_above_hull_meV_per_atom": 78, "magnetic_order": "none"}, "notes_on_the_results": {"notes": ["Within 1.5 eV of the Fermi level the density of states, per eV and atom and averaged over about 0.1 eV, is highest (0.62) at −0.40 eV. Within 1.5 eV of the Fermi level it is lowest (0.29) at −0.95 eV."]}, "run_times": {"this_property": ["Our DFT code, r²SCAN single point with density of states, 2 runs (12 atoms, 320 k-points, 1,764-point k-mesh for the density of states): 56 to 58 s each on 16 vCPUs (Intel Xeon).", "Of these, the runs added for the analysis of the shells (methods run: r²SCAN) used 15 vCPU-minutes.", "Of these, the runs added for the analysis of the Fermi level (methods run: r²SCAN) used 15 vCPU-minutes.", "A calculation may also rest on runs that weren't added for it."]}}